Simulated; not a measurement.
{"formula": "Li2LaCeO2Se2", "space_group": "P4mm", "property": "electric field gradients and quadrupole couplings", "method": {"name": "r²SCAN", "program": "dft", "known_error": "In our tests on 74 crystals, none a known magnet or with a U, 83 quadrupole couplings lay typically 10% from the measured ones, but small ones can be far off, and in four salts with nearly degenerate d orbitals Fe's Mössbauer splittings were mostly 1.6 to 3 times too large."}, "notes": ["The gradients are for atoms at rest. Vzz is the tensor's principal value of largest size. A coupling is the size of eQVzz/h, for the isotope's tabulated quadrupole moment Q (Stone, IAEA, INDC(NDS)-0833, 2021). A site's number counts its element's sites in the structure's order.", "Spin–orbit coupling is left out, which can move the gradients at and beside Ce. In our tests it moved some heavy elements' by next to nothing, and Bi's in Bi₂Se₃ by over half.", "The remaining notes are on the crystal's structure and ground state.", "r²SCAN leaves the 4f electron of trivalent Ce at the Fermi level, which can make an insulator a metal. A partly filled 4f shell has several states in r²SCAN, and a calculation can end in one that is up to 0.1 eV per atom above the lowest.", "r²SCAN can choose the wrong magnetic order, or give one to a crystal that really has none."], "caution": "The crystal's structure or ground state is in some doubt; see the notes after the results.", "structure": {"cell": {"a": 4.072, "c": 9.053}, "sites": [["Li", "2c", 0.5, 0, 0], ["La", "1a", 0, 0, 0.3679], ["Ce", "1b", 0.5, 0.5, 0.6347], ["O", "2c", 0.5, 0, 0.5037], ["Se", "1a", 0, 0, 0.8306], ["Se", "1b", 0.5, 0.5, 0.1714]], "relaxed_in": "r²SCAN", "starting_structure": "a calculated one from the Open Quantum Materials Database"}, "values": {"sites": {"Li": {"Vzz_1e21_V_per_m2": -0.026, "asymmetry": 0.46, "isotope": "7Li", "quadrupole_coupling_size_MHz": 0.025, "highest_NQR_line_MHz": 0.013}, "La": {"Vzz_1e21_V_per_m2": 9.43, "asymmetry": 0.04, "Vzz_axis": "along c", "isotope": "139La", "quadrupole_coupling_size_MHz": 47.0, "highest_NQR_line_MHz": 10.1}, "Ce": {"Vzz_1e21_V_per_m2": null}, "O": {"Vzz_1e21_V_per_m2": -0.59, "asymmetry": 0.51, "isotope": "17O", "quadrupole_coupling_size_MHz": 0.362, "highest_NQR_line_MHz": 0.104}, "Se1": {"Vzz_1e21_V_per_m2": -1.39, "asymmetry": 0.43}, "Se2": {"Vzz_1e21_V_per_m2": -0.62, "asymmetry": 0.23}}}, "ground_state": {"method": "r²SCAN", "program": "dft", "energy_above_hull_meV_per_atom": 0, "magnetic_order": "antiferromagnetic", "kind_of_order_is_decided_in_this_method": false}, "notes_on_the_results": {"notes": ["In 10²¹ V/m², Vzz comes out as +9.1 (asymmetry 0.32) at Ce. That isn't given as a value, since the f shell may be partly filled, and this calculation can't be relied on for which of its orbitals are filled.", "The gradients are those of the magnetic state, whose order, uneven filling of the orbitals or slight distortion can give a site a gradient or an asymmetry that the structure's symmetry forbids. Where it makes a site's atoms differ, the largest is given. Vzz runs from +9.10 to +9.43 at La, from −0.59 to +0.57 at O and from −1.39 to −1.18 at Se1. An NQR line leaves out the hyperfine field of that order, which would split it.", "The remaining notes are on the crystal's structure and ground state.", "The magnetic order is undecided, since the states that were compared may fill their orbitals differently.", "In its magnetic order, a distortion shifts atoms by up to 0.01 Å, which is averaged out in the structure that is given.", "Beside the open 4f shell of trivalent Ce, the gap in r²SCAN usually opens at the 4f levels, and one of this size was typically a third of HSE06's in our tests."]}, "run_times": {"this_property": ["r²SCAN single point with electric field gradients (32 atoms, 72 k-points, spin-polarised): 18 min on 16 vCPUs (Intel Xeon)."]}}